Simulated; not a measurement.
{"formula": "Zn4P6ON12", "space_group": "I-43m", "property": "quasiparticle band gap", "method": {"name": "G₀W₀ from r²SCAN with the DFT code's correction for the incomplete basis and the self-energy's off-diagonal terms, without phonons or spin–orbit coupling, but for the values that name the coupling", "program": "The DFT code, with the basis correction and the off-diagonal terms from", "known_error": "In our tests on 8 compounds of Zn, G₀W₀ from r²SCAN with the basis correction and the self-energy's diagonal alone missed 4 measured band gaps by 0.3 eV on average (by 11% in the median) and by 0.6 at worst, and was too wide in 3 and too narrow in 1. It lay from 0.13 eV below to 1.20 eV above the 4 measured optical gaps, which excitons can lower, and differed from them by 18% in the median. Spin–orbit coupling was included in those tests. This record also has the off-diagonal terms, which usually narrow the gaps of Zn's oxides. With them and with spin–orbit coupling, in 3 compounds of Zn, G₀W₀ from r²SCAN missed 3 measured band gaps by 0.2 eV on average (by 9% in the median) and by 0.3 at worst, and was too wide in 2 and too narrow in 1."}, "notes": ["For the gap with spin–orbit coupling, each band edge is moved as the coupling moves it in r²SCAN.", "Excitons absorb light below this gap: by some tens of meV in a covalent semiconductor, by up to several tenths of an eV in an oxide, and by 1 to 4 eV where molecular ions or separate groups, such as NO₂⁻ or VO₄³⁻, hold them."], "values": {"band_gap_eV": 5.18, "gap_type": "indirect", "valence_top_at": "N", "conduction_bottom_at": "Γ", "least_direct_gap_eV": 5.29, "least_direct_gap_at": "P", "numerical_error_eV": 0.25, "quasiparticle_weight_at_valence_top": 0.8, "quasiparticle_weight_at_conduction_bottom": 0.83, "gap_between_the_same_states_in_r²SCAN_eV": 3.52, "gap_between_the_same_states_with_bare_exchange_eV": 12.1, "band_gap_with_spin_orbit_eV": 5.18, "least_direct_gap_with_spin_orbit_eV": 5.29}, "structure": {"cell": {"a": 8.023}, "sites": [["Zn", "8c", 0.1483, 0.1483, 0.1483], ["P", "12d", 0.25, 0.5, 0], ["O", "2a", 0, 0, 0], ["N", "24g", 0.1374, 0.1374, 0.4015]], "relaxed_in": "r²SCAN", "starting_structure": "a calculated one from the Materials Project"}, "ground_state": {"method": "r²SCAN", "program": "dft", "energy_above_hull_meV_per_atom": 0, "band_gap_eV": 3.52, "magnetic_order": "none"}, "notes_on_the_results": {"notes": ["On 32 k-points, with the screening and the empty bands cut off at 100 eV, G₀W₀'s gap is an unconverged 4.82 eV between the two states that form the edges with the basis correction, but before the bands mix. Extrapolating the mesh, from 8 and 32 points, changes that by 0.00 eV. The DFT code's own correction for the incomplete basis, taken from two further runs on that finer mesh, one without it and one with it and with the program's own choice of bands and screening cutoff, changes it by +0.40 eV. The self-energy's off-diagonal terms, which let the bands mix, are from one more run on that mesh, and change the gap by −0.03 eV. The numerical error is about ±0.25 eV, mostly from the basis. The basis's share of that error isn't measured for this crystal, but is taken as 40% of the correction, and at least 0.25 eV. That of the mixing isn't estimated, and is left out.", "Where r²SCAN mixes Zn's filled 3d levels into the valence top, the off-diagonal terms can undo part of that and raise the top, though no second code has checked by how much.", "The weights Z, the gaps between the same states and any remark on the bands' order are for the states before they mix.", "The compact d levels of Zn converge very slowly with the basis in GW, so where they form a band edge, the gap rests on the DFT code's correction for that basis, and may be off by a few tenths of an eV. Its accuracy isn't established for Zn, where the error may be larger.", "Spin–orbit coupling changes r²SCAN's gap by under 0.02 eV.", "The quasiparticle equation is linearised, but for the off-diagonal terms' effect, which is the difference between its roots with and without them. The weights Z are from the runs without the basis correction.", "The DFT code gives the quasiparticle levels and their correction for the basis, and our own scripts extrapolate them in k-points and interpolate them onto a denser mesh of k-points."]}, "run_times": {"this_property": ["G₀W₀@r²SCAN quasiparticle energies with their ground state, 2 runs (23 atoms, 658 bands, 100 eV screening cutoff): 16 s (2×2×2 k-mesh) and 62 s (32 k-points) on 4 vCPUs (AMD EPYC).", "r²SCAN single point with band energies (23 atoms, 32 k-points, bands at 3 k-points): 11 s on 4 vCPUs (AMD EPYC).", "G₀W₀@r²SCAN quasiparticle energies without the basis correction, with their ground state (23 atoms, 32 k-points, 658 bands, 100 eV screening cutoff): 3.6 min on 4 vCPUs (Intel Xeon).", "G₀W₀@r²SCAN quasiparticle energies with the basis correction, with their ground state (23 atoms, 32 k-points, 412 bands, 100 eV screening cutoff): 3.4 min on 4 vCPUs (Intel Xeon).", "G₀W₀@r²SCAN quasiparticle energies with the basis correction and off-diagonal terms, with their ground state (23 atoms, 32 k-points, 412 bands, 100 eV screening cutoff): 96 s on 4 vCPUs (Intel Xeon).", "r²SCAN+SOC single point with band energies (23 atoms, 32 k-points, with a search for the band edges over many further k-points): 13 s on 16 vCPUs (AMD EPYC).", "Together these used 44 vCPU-minutes."]}}